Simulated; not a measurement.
{"material": "amorphous BaMgO₂ on GaN", "family": "amorphous insulators on GaN and silicon carbide", "design": {"channel": "GaN", "host": "Mg", "guest": "Ba", "share": 0.5, "nitrogen": 0}, "what": "one cell of amorphous BaMgO₂", "formula": "Ba27Mg27O54", "method": "Quenched from the melt with the learned potential PET-MAD, which also gave the vibrations, and relaxed with its cell in r²SCAN (our DFT code). The gap with vibrations is from one snapshot, so its difference from the gap at rest is noisy. A gap is at Γ. It passes over one filled level for every 20 anions, and up to as many empty ones that are spread over fewer than ten atoms. The optical permittivity is from r²SCAN in VASP.", "check_against_measurements": {"summary": "Barriers for holes were compared with 18 photoemission values from three groups, mostly of simple oxides on GaN. A change of insulator within one group's values was 0.63 eV off, against 1.03 eV for predicting no change, but among the metal oxides alone it was hardly better than predicting no change. Barriers for electrons failed the same check (1.6 eV off, no better than no change), and oxynitrides, the interface's own dipole and the other properties are unchecked.", "properties": {"barrier for holes": {"bar": "missed, with an error in a change of 0.63 eV, where 0.5 was allowed and predicting no change gives 1.03", "least_change_taken_as_resolved": "0.65 eV"}}, "failed": {"barrier for electrons": "an error in a change of 1.63 eV, against a bar of 0.50 and 1.60 for predicting no change"}}, "known_limit": "Against 12 measured cases on GaN and SiC, ten of this method's conduction edges were within about 0.8 eV, as often high as low. MgO's was about 3 eV too low, and that of an oxide of Al and Ti 1.5 eV too high. So a change in the barrier for electrons between insulators was no better than predicting none.", "caveats": ["By our own rule, a cell is partly crystallised if its cations' strongest Bragg peak is over half a perfect crystal's. Glassy ones have 0.15 to 0.4 of it, and some lie between.", "The hybrid's gaps of these glasses can miss those of real films by about 2 eV either way. Silica's is 9.9 eV against a measured 8.9 (Afanas'ev and Stesmans, 2000), and MgO's barriers on GaN are 2.3 eV for holes and 0.1 for electrons, against a measured 1.2 and 2.8 (Supardan and colleagues, 2019)."], "quench_ps": 13.8, "partly_crystallised": false, "density_g_cm3": 4.41, "optical_permittivity_zz": 3.312, "gap_ev": {"r2scan": 2.573, "hse06": 3.418, "dielectric_dependent_pbe0": 4.561, "dielectric_dependent_pbe0_with_vibrations": 4.442}, "cations": {"Ba": {"anions_around": 5.333, "median_bond_angstrom": 2.687}, "Mg": {"anions_around": 4.0, "median_bond_angstrom": 1.985}}, "largest_force_left_ev_angstrom": 0.046, "structure_from_learned_potential": {"lattice_angstrom": [[12.538, 0.0, 0.0], [0.0, 12.538, 0.0], [0.0, 0.0, 12.538]], "sites_fractional": [["O", 0.0238, 0.4794, 0.3563], ["Ba", 0.1483, 0.9993, 0.9841], ["O", 0.6494, 0.6351, 0.0003], ["O", 0.9006, 0.5251, 0.9465], ["Ba", 0.8019, 0.3532, 0.0038], ["Ba", 0.5359, 0.3237, 0.2711], ["O", 0.1076, 0.9496, 0.3073], ["Mg", 0.9559, 0.143, 0.8513], ["Ba", 0.5289, 0.8292, 0.3942], ["O", 0.8422, 0.0556, 0.2885], ["O", 0.6875, 0.7093, 0.3128], ["Mg", 0.3412, 0.9355, 0.5627], ["Ba", 0.999, 0.8217, 0.1831], ["Mg", 0.0076, 0.6111, 0.0111], ["O", 0.082, 0.1559, 0.7576], ["O", 0.9151, 0.5479, 0.6996], ["Ba", 0.0314, 0.7027, 0.7612], ["Ba", 0.8084, 0.8609, 0.4015], ["O", 0.1979, 0.1961, 0.9773], ["O", 0.0459, 0.1822, 0.4023], ["O", 0.2959, 0.7933, 0.9091], ["O", 0.4707, 0.6167, 0.4078], ["Mg", 0.3589, 0.021, 0.3736], ["O", 0.1912, 0.6909, 0.332], ["O", 0.01, 0.613, 0.1691], ["Ba", 0.5052, 0.3775, 0.7953], ["Mg", 0.1693, 0.747, 0.9815], ["Mg", 0.1822, 0.1606, 0.4745], ["O", 0.4053, 0.4811, 0.6293], ["O", 0.3134, 0.8648, 0.425], ["O", 0.9177, 0.9854, 0.5393], ["O", 0.8349, 0.7827, 0.8159], ["Mg", 0.9979, 0.0679, 0.3102], ["Ba", 0.0817, 0.8784, 0.4963], ["Mg", 0.6804, 0.3194, 0.5159], ["Mg", 0.2786, 0.8699, 0.7765], ["Mg", 0.2206, 0.1921, 0.825], ["O", 0.2254, 0.0444, 0.5669], ["O", 0.3548, 0.4456, 0.2481], ["O", 0.6252, 0.4553, 0.4538], ["Mg", 0.6875, 0.1033, 0.2751], ["O", 0.5808, 0.9897, 0.2567], ["Ba", 0.9514, 0.1946, 0.5883], ["Mg", 0.4956, 0.5055, 0.5137], ["O", 0.4238, 0.6773, 0.1336], ["O", 0.8528, 0.417, 0.1813], ["O", 0.6626, 0.8562, 0.5518], ["O", 0.2281, 0.298, 0.5442], ["Mg", 0.9987, 0.4571, 0.2012], ["Ba", 0.2255, 0.5794, 0.152], ["O", 0.6154, 0.0251, 0.7492], ["Mg", 0.8941, 0.851, 0.9428], ["Ba", 0.8613, 0.2806, 0.326], ["Ba", 0.1914, 0.3582, 0.3476], ["O", 0.8251, 0.8646, 0.0811], ["O", 0.3252, 0.9753, 0.2257], ["Ba", 0.2908, 0.6723, 0.5081], ["Mg", 0.4381, 0.576, 0.2573], ["O", 0.2793, 0.154, 0.3519], ["Ba", 0.3207, 0.5918, 0.8332], ["O", 0.0649, 0.1099, 0.162], ["O", 0.2118, 0.8038, 0.1192], ["Ba", 0.5773, 0.8329, 0.7209], ["Mg", 0.2376, 0.8431, 0.2792], ["O", 0.8325, 0.3385, 0.5155], ["O", 0.7004, 0.2041, 0.1513], ["O", 0.0191, 0.7665, 0.9736], ["Ba", 0.6311, 0.8198, 0.1102], ["Ba", 0.397, 0.1983, 0.5902], ["O", 0.9561, 0.7293, 0.4041], ["O", 0.2738, 0.0322, 0.808], ["Ba", 0.459, 0.057, 0.8899], ["O", 0.6601, 0.2131, 0.3922], ["O", 0.5789, 0.5183, 0.2104], ["Mg", 0.4573, 0.0227, 0.158], ["Ba", 0.7811, 0.601, 0.1553], ["Ba", 0.8557, 0.0715, 0.0811], ["Mg", 0.678, 0.1741, 0.7676], ["Ba", 0.3263, 0.3287, 0.057], ["Ba", 0.6453, 0.0639, 0.5367], ["Ba", 0.7613, 0.6058, 0.8304], ["O", 0.8313, 0.1599, 0.7598], ["O", 0.3207, 0.2987, 0.7708], ["O", 0.381, 0.8278, 0.6669], ["Mg", 0.363, 0.8091, 0.0604], ["Ba", 0.0329, 0.4277, 0.8087], ["O", 0.4543, 0.0227, 0.498], ["O", 0.4585, 0.1683, 0.0934], ["Ba", 0.8358, 0.9557, 0.7167], ["O", 0.1182, 0.3742, 0.1432], ["O", 0.4696, 0.9217, 0.0366], ["Mg", 0.0778, 0.2415, 0.0698], ["Mg", 0.5229, 0.5696, 0.0595], ["Ba", 0.8792, 0.5309, 0.5089], ["Mg", 0.6212, 0.5771, 0.3524], ["O", 0.18, 0.5242, 0.7053], ["O", 0.6137, 0.2304, 0.8994], ["Mg", 0.1969, 0.0694, 0.2453], ["Mg", 0.1531, 0.0268, 0.7028], ["O", 0.6088, 0.2533, 0.6429], ["O", 0.1521, 0.5935, 0.9499], ["Mg", 0.596, 0.1999, 0.0448], ["Mg", 0.0478, 0.6301, 0.3326], ["Mg", 0.266, 0.4036, 0.6533], ["O", 0.4384, 0.4779, 0.9641], ["O", 0.9544, 0.2381, 0.974], ["O", 0.1366, 0.87, 0.7074], ["O", 0.95, 0.9951, 0.9076]]}, "structure_after_r2scan": {"lattice_angstrom": [[12.765, -0.12, 0.039], [-0.12, 12.344, -0.088], [0.039, -0.088, 12.494]], "sites_fractional": [["O", 0.0103, 0.4743, 0.3516], ["Ba", 0.1347, 0.9974, 0.9652], ["O", 0.6484, 0.6277, 0.994], ["O", 0.9058, 0.5254, 0.9406], ["Ba", 0.8083, 0.3454, 0.9939], ["Ba", 0.5287, 0.3187, 0.2786], ["O", 0.1143, 0.9492, 0.3122], ["Mg", 0.9528, 0.1428, 0.8471], ["Ba", 0.5173, 0.8307, 0.3873], ["O", 0.8519, 0.0569, 0.2902], ["O", 0.6844, 0.7124, 0.3051], ["Mg", 0.3341, 0.9276, 0.5675], ["Ba", 1.0, 0.8244, 0.1852], ["Mg", 0.0104, 0.6149, 0.0067], ["O", 0.0831, 0.1577, 0.7582], ["O", 0.9252, 0.5456, 0.6946], ["Ba", 0.0358, 0.7082, 0.7582], ["Ba", 0.8023, 0.8631, 0.3992], ["O", 0.2058, 0.1915, 0.9798], ["O", 0.0453, 0.1889, 0.4068], ["O", 0.2942, 0.8126, 0.9169], ["O", 0.4715, 0.6154, 0.4094], ["Mg", 0.3362, 0.0163, 0.3854], ["O", 0.1876, 0.6772, 0.336], ["O", 0.0128, 0.6126, 0.1638], ["Ba", 0.5056, 0.3852, 0.8035], ["Mg", 0.1728, 0.7507, 0.9852], ["Mg", 0.1832, 0.1664, 0.4691], ["O", 0.4149, 0.4921, 0.6388], ["O", 0.3036, 0.8545, 0.4323], ["O", 0.9152, 0.9801, 0.549], ["O", 0.8415, 0.7749, 0.8112], ["Mg", 0.008, 0.072, 0.3084], ["Ba", 0.0752, 0.8732, 0.4963], ["Mg", 0.6798, 0.3209, 0.5174], ["Mg", 0.2798, 0.8768, 0.7782], ["Mg", 0.2209, 0.1986, 0.8266], ["O", 0.2255, 0.0453, 0.5552], ["O", 0.3506, 0.444, 0.2488], ["O", 0.6308, 0.4625, 0.4599], ["Mg", 0.6965, 0.1037, 0.2745], ["O", 0.5924, 0.9862, 0.2614], ["Ba", 0.9442, 0.1912, 0.5875], ["Mg", 0.5024, 0.5121, 0.5199], ["O", 0.4259, 0.6838, 0.1408], ["O", 0.8525, 0.4152, 0.1718], ["O", 0.6536, 0.8559, 0.5479], ["O", 0.2424, 0.3021, 0.541], ["Mg", 0.9967, 0.455, 0.1924], ["Ba", 0.2265, 0.5773, 0.1485], ["O", 0.6065, 0.024, 0.7517], ["Mg", 0.8954, 0.8454, 0.9402], ["Ba", 0.8631, 0.285, 0.3255], ["Ba", 0.1861, 0.3644, 0.3474], ["O", 0.8274, 0.8562, 0.0796], ["O", 0.3353, 0.9609, 0.2329], ["Ba", 0.2861, 0.6597, 0.5149], ["Mg", 0.4368, 0.5744, 0.2592], ["O", 0.272, 0.1525, 0.3411], ["Ba", 0.3239, 0.6033, 0.832], ["O", 0.0712, 0.0987, 0.156], ["O", 0.2099, 0.7996, 0.1273], ["Ba", 0.5678, 0.8272, 0.7158], ["Mg", 0.235, 0.8306, 0.2873], ["O", 0.8298, 0.3371, 0.5185], ["O", 0.7118, 0.1956, 0.145], ["O", 0.0258, 0.774, 0.9712], ["Ba", 0.6328, 0.8194, 0.1109], ["Ba", 0.3905, 0.1897, 0.6103], ["O", 0.9523, 0.7333, 0.3908], ["O", 0.2802, 0.044, 0.7922], ["Ba", 0.4553, 0.0565, 0.8972], ["O", 0.6624, 0.2135, 0.3907], ["O", 0.5737, 0.5136, 0.2099], ["Mg", 0.4666, 0.0246, 0.173], ["Ba", 0.78, 0.6, 0.1485], ["Ba", 0.8615, 0.0676, 0.0827], ["Mg", 0.6717, 0.1754, 0.769], ["Ba", 0.3316, 0.3273, 0.0641], ["Ba", 0.6309, 0.0638, 0.5336], ["Ba", 0.7686, 0.596, 0.8235], ["O", 0.8245, 0.1637, 0.7657], ["O", 0.3167, 0.3114, 0.7753], ["O", 0.3771, 0.8207, 0.6713], ["Mg", 0.3614, 0.8227, 0.0778], ["Ba", 0.044, 0.4333, 0.8033], ["O", 0.4442, 0.0191, 0.4988], ["O", 0.4675, 0.175, 0.1138], ["Ba", 0.8185, 0.9522, 0.7184], ["O", 0.1191, 0.3736, 0.1433], ["O", 0.4761, 0.9284, 0.045], ["Mg", 0.0844, 0.2371, 0.0689], ["Mg", 0.521, 0.5717, 0.0605], ["Ba", 0.8736, 0.5316, 0.5061], ["Mg", 0.6202, 0.5788, 0.35], ["O", 0.1897, 0.5366, 0.6923], ["O", 0.6064, 0.2325, 0.903], ["Mg", 0.2048, 0.0582, 0.2321], ["Mg", 0.1558, 0.0328, 0.6936], ["O", 0.6046, 0.2551, 0.6443], ["O", 0.1527, 0.5968, 0.9438], ["Mg", 0.5999, 0.1987, 0.05], ["Mg", 0.0427, 0.6265, 0.3279], ["Mg", 0.2755, 0.4107, 0.6528], ["O", 0.4285, 0.4854, 0.9664], ["O", 0.9625, 0.2335, 0.9749], ["O", 0.1443, 0.8744, 0.7049], ["O", 0.9439, 0.9926, 0.8996]]}, "run_times": ["r²SCAN and HSE06 on the channel's crystal in our DFT code (4 atoms): 11 s on 16 vCPUs (Intel Xeon).", "melt, quench and vibrations of the glass with PET-MAD, 6 runs (108 atoms): 1,715 to 1,792 s each on 4 vCPUs (AMD EPYC).", "r²SCAN relaxation of the glass in our DFT code, 6 runs (108 atoms): 270 to 748 s each on 16 vCPUs (AMD EPYC, Intel Xeon).", "levels of the glass in our DFT code, once with HSE06 and twice with dielectric-dependent PBE0, 6 runs (108 atoms): 452 to 704 s each on 16 vCPUs (AMD EPYC, Intel Xeon).", "melt and quench of the insulator on the channel with PET-MAD, 10 runs (289 atoms): 1,244 to 2,192 s each on 16 vCPUs (AMD EPYC).", "r²SCAN relaxation of the stack in our DFT code, 10 runs (379 atoms): 431 to 1,512 s each on 16 vCPUs (AMD EPYC, Intel Xeon)."]}